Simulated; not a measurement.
{"formula": "Mg2Pt3Al", "space_group": "Cmmm", "property": "electric field gradients and quadrupole couplings", "method": {"name": "r²SCAN", "program": "dft", "known_error": "These runs use's own PAW data, which differ from the ground state's."}, "notes": ["The gradients are for atoms at rest. Vzz is the tensor's principal value of largest size. A coupling is the size of eQVzz/h, for the isotope's tabulated quadrupole moment Q (Stone, IAEA, INDC(NDS)-0833, 2021). A site's number counts its element's sites in the structure's order.", "Spin–orbit coupling is left out, which can move the gradients at and beside Pt. In our tests it moved some heavy elements' by next to nothing, and Bi's in Bi₂Se₃ by over half."], "caution": "Some of these results are doubtful; see the notes after them.", "structure": {"cell": {"a": 4.129, "b": 12.398, "c": 7.063}, "sites": [["Mg", "2a", 0, 0, 0], ["Mg", "2d", 0, 0, 0.5], ["Mg", "4i", 0, 0.3329, 0], ["Pt", "4l", 0, 0.5, 0.2623], ["Pt", "8n", 0, 0.169, 0.2699], ["Al", "4j", 0, 0.335, 0.5]], "relaxed_in": "r²SCAN", "starting_structure": "a calculated one from the Alexandria database"}, "values": {"sites": {"Mg1": {"Vzz_1e21_V_per_m2": -0.79, "asymmetry": 0.68, "isotope": "25Mg", "quadrupole_coupling_size_MHz": 3.81, "highest_NQR_line_MHz": 1.06}, "Mg2": {"Vzz_1e21_V_per_m2": -0.52, "asymmetry": 0.35, "isotope": "25Mg", "quadrupole_coupling_size_MHz": 2.48, "highest_NQR_line_MHz": 0.727}, "Mg3": {"Vzz_1e21_V_per_m2": -0.59, "asymmetry": 0.42, "isotope": "25Mg", "quadrupole_coupling_size_MHz": 2.83, "highest_NQR_line_MHz": 0.822}, "Pt1": {"Vzz_1e21_V_per_m2": 13.8, "asymmetry": 0.04, "Vzz_axis": "along c"}, "Pt2": {"Vzz_1e21_V_per_m2": 13.9, "asymmetry": 0.0, "Vzz_axis": "along c"}, "Al": {"Vzz_1e21_V_per_m2": -0.4, "asymmetry": 0.43, "isotope": "27Al", "quadrupole_coupling_size_MHz": 1.41, "highest_NQR_line_MHz": 0.41}}}, "ground_state": {"method": "r²SCAN", "program": "dft", "energy_above_hull_meV_per_atom": 0, "magnetic_order": "none"}, "notes_on_the_results": {"notes": ["By Löwdin's projections in the DFT code, Pt1's d orbitals hold 9.28 electrons, and dxy + dx²−y² − (dxz + dyz)/2 − dz² is −0.08, with z along the axis of Vzz; Pt2's d orbitals hold 9.23 electrons, and dxy + dx²−y² − (dxz + dyz)/2 − dz² is −0.09, with z along the axis of Vzz. These counts move charge from anions to cations, so they compare only between sites with like neighbours, and to about 0.03 electron. A positive imbalance makes Vzz more positive, but uneven p orbitals, which aren't counted, often outweigh it.", "The gradient at Pt1 and Pt2 is what is left of large parts that cancel.", "At Mg1, Mg2, Mg3 and Al, a coarser mesh of k-points may change the gradient by up to a quarter, or by 0.04 × 10²¹ V/m² where it is small.", "We haven't compared a gradient at Pt1 and Pt2 with measurement, so the known error doesn't cover it."]}, "run_times": {"this_property": ["r²SCAN single point with electric field gradients (12 atoms, 1,120 k-points): 2.4 min on 4 vCPUs (Intel Xeon).", "r²SCAN single point with electric field gradients on a coarser k-mesh as a check (12 atoms, 480 k-points): 52 s on 4 vCPUs (Intel Xeon).", "r²SCAN single point (12 atoms, 480 k-points): 40 s on 4 vCPUs (AMD EPYC).", "Together these used 16 vCPU-minutes."]}}